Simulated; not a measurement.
{"formula": "Pt2SnO6", "space_group": "C2/m", "property": "one free layer's structure and bands, and the energy to peel it off the crystal", "method": {"name": "r²SCAN+rVV10, with HSE06 for the gap that is marked so", "program": "dft", "known_error": "In our tests its exfoliation energies lay within the wide scatter of measurements for three crystals and 35% under the one measurement for a fourth, the gaps of 11 monolayers were on average a fifth narrower than tunnelling spectra give on a substrate (which itself narrows them), and the ionisation energies of three dichalcogenides were within 0.15 eV of the usual values on a substrate, so that with the narrow gaps their affinities came out 0.4 to 0.6 eV too large, while wide-gap BN's ionisation energy was 1.5 eV too small. Those tests were all without HSE06."}, "notes": ["Here k is in the reciprocal vectors of the layer's cell.", "The layer's other figures leave out spin–orbit coupling.", "The shortest contact between the crystal's layers is O–O.", "The layer was relaxed with about 14 Å of vacuum between its images, keeping its symmetry, and wasn't tested for distortions or unstable vibrations. Its cell is converged to about 0.3% by its stress, with any steps made between relaxations in fixed cells.", "The space group and the ground state are the bulk crystal's, as are the sizes of the errors in the later notes, though their warnings about the method hold for the layer too.", "The remaining notes are on the crystal's structure and ground state.", "In our tests on compounds of Rh, Ir, Pd, Pt or Au with oxygen or a halogen, the gap in r²SCAN+rVV10 was typically 30 to 50% narrower than HSE06's, which may itself be too wide."], "caution": "Some of these results are doubtful; see the notes after them.", "structure": {"free_layer": {"layer_group_in_its_standard_setting": "c2/m11", "cell": {"a": 3.135, "b": 8.266, "gamma": 100.93}, "columns": ["element", "x", "y", "height_Å"], "atoms": [["Pt", 0.6677, 0.3353, -0.009], ["Pt", 0.3323, 0.6647, 0.009], ["Sn", 0.0, 0.0, 0.0], ["O", 0.5585, 0.1171, -0.991], ["O", 0.8848, 0.7695, -0.958], ["O", 0.2225, 0.4451, -0.947], ["O", 0.7775, 0.5549, 0.947], ["O", 0.1152, 0.2305, 0.958], ["O", 0.4415, 0.883, 0.991]], "relaxed_in": "r²SCAN+rVV10"}, "bulk_crystal": {"cell": {"a": 12.331, "b": 3.149, "c": 5.572, "beta": 92}, "sites": [["Pt", "4i", 0.3331, 0, 0.6625], ["Sn", "2a", 0, 0, 0], ["O", "4i", 0.1658, 0, 0.1089], ["O", "4i", 0.1727, 0, 0.57], ["O", "4i", 0.4928, 0, 0.7556]], "relaxed_in": "r²SCAN+rVV10", "starting_structure": "a calculated one from the Alexandria database"}}, "values": {"exfoliation_energy_meV_per_Å2": 27.4, "exfoliation_energy_meV_per_atom": 78, "exfoliation_energy_from_a_better_stacking_meV_per_Å2": 28.1, "layer_band_gap_eV": 2.17, "layer_gap_is_direct": false, "layer_least_direct_gap_eV": 2.45, "layer_valence_top_at": "k = (0, 0.5)", "layer_conduction_bottom_at": "Γ", "layer_band_gap_hse06_eV": 3.51, "layer_band_gap_with_spin_orbit_eV": 2.18, "layer_ionisation_energy_eV": 7.35, "layer_electron_affinity_eV": 5.18, "layer_magnetic_order": "none", "layer_thickness_between_outermost_nuclei_Å": 1.98, "layer_strain_when_freed_percent": {"least": -0.6, "greatest": -0.5}, "layer_spacing_in_the_crystal_Å": 4.21, "shortest_contact_between_layers_Å": 2.86}, "ground_state": {"method": "r²SCAN+rVV10", "program": "dft", "energy_above_hull_meV_per_atom": 116, "magnetic_order": "none"}, "notes_on_the_results": {"notes": ["By an estimate from runs of rigid layers, the crystal would gain 0.7 meV/Å² by sliding its layers to another stacking.", "Where the edges lie is less sure than the gap, since other valleys may come close.", "In HSE06, by the DFT code, at the same positions and without spin–orbit coupling, the layer's gap is 3.51 eV, indirect by 0.28 eV. The crystal's gap in HSE06 is 3.26 eV.", "In the DFT code's r²SCAN+rVV10, the layer's gap is 2.18 eV with spin–orbit coupling and 2.17 eV without."]}, "run_times": {"this_property": ["r²SCAN+rVV10 single point, 10 runs (9 atoms): from 9 s (20 k-points) to 13 s (21 k-points, cell with vacuum) on 4 vCPUs (AMD EPYC), summing to 1.9 min.", "r²SCAN+rVV10 relaxation in a fixed cell, 4 runs (9 atoms, 21 k-points, cell with vacuum): from 14 s (5 steps) to 16 s (4 steps) on 4 vCPUs (AMD EPYC), summing to 62 s.", "r²SCAN+rVV10 single point with band energies, 4 runs (9 atoms): from 9 s (20 k-points, bands at 63 k-points) to 13 s (24 k-points, bands at 45 k-points, cell with vacuum) on 16 vCPUs (AMD EPYC), summing to 42 s.", "HSE06 single point with band energies, 2 runs (9 atoms): 14 s (80 k-points, bands at 4 k-points) and 24 s (20 k-points, bands at 3 k-points) on 16 vCPUs (AMD EPYC).", "r²SCAN+rVV10+SOC single point with band energies (9 atoms, 20 k-points, bands at 13 k-points): 9 s on 16 vCPUs (AMD EPYC).", "Together these used 35 vCPU-minutes."]}}